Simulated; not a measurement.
{"series": "On α-cristobalite SiO₂(101) with 4.9 F per nm², a reagent hands one OCH₃ to one Si atom, and leaves with one of the surface's halogen atoms", "what_changes": "the reagent", "about": "These values are gathered from the members' own records, and the series may have further members that aren't given here. A pair of members is compared in the methods that have both. The methods disagree on it if two put it in opposite orders, each by more than any stated margin, and it's otherwise too close to tell if one is within that margin. Signs are counted likewise. A percentage is null where the mean size is within the margin. Agreement between methods doesn't show that they're right.", "quantities": [{"quantity": "the barrier from the lowest earlier minimum on the surface to the saddle, in eV", "methods_and_checks": ["A model of a step in thermal atomic layer etching. Materials and reagents are varied systematically, so this pair needn't be a known or workable etch. A star marks what is bound to the surface. Each gas is the one written molecule, though some would condense or form dimers, as those of Al and Ga do strongly. Plane-wave PAW DFT on slabs in the DFT code, with no zero-point terms. A learned potential proposed the structures, r²SCAN+rVV10 converged them, and any other method is a single point on those. This sort missed our check against the temperatures at which chlorosilanes begin to exchange Cl for F on fluoride powders, which tests only an order. Over 14 cases, the path's highest point over the free reagent in r²SCAN+rVV10 put 16 of 22 like pairs (73%) in the measured order, where the mark was 75% and chance gives 50%. No other reagent or sort of surface was tested. Si(CH₃)₄, which doesn't react, lay above SiCl₄ on 5 of the 5 fluorides that have both values, where the mark was 5 of 6. No single step's measured barrier was found. RPBE has no dispersion term, so can put a state that dispersion binds, as it does a large adsorbed molecule, far too high. The methods' agreement is therefore also counted without it. A value “on a cluster” is a hybrid's on the slab, corrected to the named method on a cluster that is cut from it, and so isn't independent of that hybrid's. A search with twice the effort and another seed led DFT to a highest saddle or a product over 0.1 eV lower in 8 of 28 repeated cases (by up to 1.19 eV), and to another sort of outcome in 3. On bare oxides alone, it found a lower one in 4 of 7. "], "members": [{"member": "Al(CH₃)₂(OCH₃)", "note": "F* + Al(CH₃)₂(OCH₃) → OCH₃* + AlF(CH₃)₂. Al goes to a terminal F of the same Si atom. The path rises with no saddle."}, {"member": "B(OCH₃)₃", "note": "F* + B(OCH₃)₃ → OCH₃* + BF(OCH₃)₂. B goes to a terminal F of the same Si atom.", "r²SCAN+rVV10": 0.77, "CCSD(T) on a cluster": 0.85, "HSE06-D3(BJ)": 0.85, "rev-vdW-DF2": 0.83, "RPBE": 1.17, "ωB97M-V": 0.75}, {"member": "CH₃OH", "note": "F* + CH₃OH → OCH₃* + HF. H goes to a terminal F of the same Si atom.", "r²SCAN+rVV10": 1.16, "CCSD(T) on a cluster": 1.35, "HSE06-D3(BJ)": 1.21, "rev-vdW-DF2": 1.11, "RPBE": 1.34, "ωB97M-V": 1.24}, {"member": "Si(CH₃)₃(OCH₃)", "note": "F* + Si(CH₃)₃(OCH₃) → OCH₃* + SiF(CH₃)₃. Si goes to a terminal F of the same Si atom. No path was converged up to one of its minima, so a higher saddle may lie there. Its own record lists a doubt.", "r²SCAN+rVV10": 1.13, "CCSD(T) on a cluster": 1.23, "HSE06-D3(BJ)": 1.23, "rev-vdW-DF2": 1.15, "RPBE": 1.66, "ωB97M-V": 1.1}], "agreement": {"margin": 0.03, "all methods but CCSD(T) on a cluster and RPBE": {"on_each_member's_sign": {"agree": 3, "disagree": 0}, "on_each_pair's_order": {"agree": 2, "disagree": 1}}, "all methods": {"on_each_member's_sign": {"agree": 3, "disagree": 0}, "on_each_pair's_order": {"agree": 2, "disagree": 1}}, "HSE06-D3(BJ) against r²SCAN+rVV10": {"on_each_member's_sign": {"agree": 3, "disagree": 0}, "on_each_pair's_order": {"agree": 2, "disagree": 0, "too_close_to_tell": 1}, "mean_difference": 0.0767, "mean_absolute_difference_as_percent_of_the_mean_size": 7.5, "mean_absolute_difference_in_changes_between_members_as_percent_of_their_mean_size": 12.8}, "rev-vdW-DF2 against r²SCAN+rVV10": {"on_each_member's_sign": {"agree": 3, "disagree": 0}, "on_each_pair's_order": {"agree": 2, "disagree": 0, "too_close_to_tell": 1}, "mean_difference": 0.01, "mean_absolute_difference_as_percent_of_the_mean_size": 4.2, "mean_absolute_difference_in_changes_between_members_as_percent_of_their_mean_size": 28.2}, "ωB97M-V against r²SCAN+rVV10": {"on_each_member's_sign": {"agree": 3, "disagree": 0}, "on_each_pair's_order": {"agree": 2, "disagree": 0, "too_close_to_tell": 1}, "mean_difference": 0.01, "mean_absolute_difference_as_percent_of_the_mean_size": 4.2, "mean_absolute_difference_in_changes_between_members_as_percent_of_their_mean_size": 28.2}, "CCSD(T) on a cluster against r²SCAN+rVV10": {"on_each_member's_sign": {"agree": 3, "disagree": 0}, "on_each_pair's_order": {"agree": 2, "disagree": 0, "too_close_to_tell": 1}, "mean_difference": 0.123, "mean_absolute_difference_as_percent_of_the_mean_size": 12.1, "mean_absolute_difference_in_changes_between_members_as_percent_of_their_mean_size": 28.2}, "RPBE against r²SCAN+rVV10": {"on_each_member's_sign": {"agree": 3, "disagree": 0}, "on_each_pair's_order": {"agree": 2, "disagree": 0, "too_close_to_tell": 1}, "mean_difference": 0.37, "mean_absolute_difference_as_percent_of_the_mean_size": 36.3, "mean_absolute_difference_in_changes_between_members_as_percent_of_their_mean_size": 89.7}}}, {"quantity": "the largest rise on the whole way from the reactants to the products, any desorption included, in eV", "methods_and_checks": ["A model of a step in thermal atomic layer etching. Materials and reagents are varied systematically, so this pair needn't be a known or workable etch. A star marks what is bound to the surface. Each gas is the one written molecule, though some would condense or form dimers, as those of Al and Ga do strongly. Plane-wave PAW DFT on slabs in the DFT code, with no zero-point terms. A learned potential proposed the structures, r²SCAN+rVV10 converged them, and any other method is a single point on those. This sort missed our check against the temperatures at which chlorosilanes begin to exchange Cl for F on fluoride powders, which tests only an order. Over 14 cases, the path's highest point over the free reagent in r²SCAN+rVV10 put 16 of 22 like pairs (73%) in the measured order, where the mark was 75% and chance gives 50%. No other reagent or sort of surface was tested. Si(CH₃)₄, which doesn't react, lay above SiCl₄ on 5 of the 5 fluorides that have both values, where the mark was 5 of 6. No single step's measured barrier was found. RPBE has no dispersion term, so can put a state that dispersion binds, as it does a large adsorbed molecule, far too high. The methods' agreement is therefore also counted without it. A value “on a cluster” is a hybrid's on the slab, corrected to the named method on a cluster that is cut from it, and so isn't independent of that hybrid's. A search with twice the effort and another seed led DFT to a highest saddle or a product over 0.1 eV lower in 8 of 28 repeated cases (by up to 1.19 eV), and to another sort of outcome in 3. On bare oxides alone, it found a lower one in 4 of 7. "], "members": [{"member": "Al(CH₃)₂(OCH₃)", "note": "F* + Al(CH₃)₂(OCH₃) → OCH₃* + AlF(CH₃)₂. Al goes to a terminal F of the same Si atom. No saddle was found on its path.", "r²SCAN+rVV10": 0.95, "CCSD(T) on a cluster": 0.87, "HSE06-D3(BJ)": 0.85, "rev-vdW-DF2": 0.67, "RPBE": 0.16, "ωB97M-V": 0.9}, {"member": "B(OCH₃)₃", "note": "F* + B(OCH₃)₃ → OCH₃* + BF(OCH₃)₂. B goes to a terminal F of the same Si atom.", "r²SCAN+rVV10": 0.77, "CCSD(T) on a cluster": 0.85, "HSE06-D3(BJ)": 0.85, "rev-vdW-DF2": 0.83, "RPBE": 1.63, "ωB97M-V": 0.75}, {"member": "CH₃OH", "note": "F* + CH₃OH → OCH₃* + HF. H goes to a terminal F of the same Si atom.", "r²SCAN+rVV10": 1.16, "CCSD(T) on a cluster": 1.35, "HSE06-D3(BJ)": 1.21, "rev-vdW-DF2": 1.11, "RPBE": 1.44, "ωB97M-V": 1.24}, {"member": "Si(CH₃)₃(OCH₃)", "note": "F* + Si(CH₃)₃(OCH₃) → OCH₃* + SiF(CH₃)₃. Si goes to a terminal F of the same Si atom. No path was converged up to one of its minima, so a higher saddle may lie there. Its own record lists a doubt.", "r²SCAN+rVV10": 1.13, "CCSD(T) on a cluster": 1.23, "HSE06-D3(BJ)": 1.23, "rev-vdW-DF2": 1.15, "RPBE": 1.98, "ωB97M-V": 1.1}], "agreement": {"margin": 0.03, "all methods but CCSD(T) on a cluster and RPBE": {"on_each_member's_sign": {"agree": 4, "disagree": 0}, "on_each_pair's_order": {"agree": 4, "disagree": 2}}, "all methods": {"on_each_member's_sign": {"agree": 4, "disagree": 0}, "on_each_pair's_order": {"agree": 3, "disagree": 3}}, "HSE06-D3(BJ) against r²SCAN+rVV10": {"on_each_member's_sign": {"agree": 4, "disagree": 0}, "on_each_pair's_order": {"agree": 4, "disagree": 0, "too_close_to_tell": 2}, "mean_difference": 0.0325, "mean_absolute_difference_as_percent_of_the_mean_size": 8.2, "mean_absolute_difference_in_changes_between_members_as_percent_of_their_mean_size": 46.7}, "rev-vdW-DF2 against r²SCAN+rVV10": {"on_each_member's_sign": {"agree": 4, "disagree": 0}, "on_each_pair's_order": {"agree": 4, "disagree": 1, "too_close_to_tell": 1}, "mean_difference": -0.0625, "mean_absolute_difference_as_percent_of_the_mean_size": 10.2, "mean_absolute_difference_in_changes_between_members_as_percent_of_their_mean_size": 80.7}, "ωB97M-V against r²SCAN+rVV10": {"on_each_member's_sign": {"agree": 4, "disagree": 0}, "on_each_pair's_order": {"agree": 5, "disagree": 0, "too_close_to_tell": 1}, "mean_difference": -0.005, "mean_absolute_difference_as_percent_of_the_mean_size": 4.5, "mean_absolute_difference_in_changes_between_members_as_percent_of_their_mean_size": 29.6}, "CCSD(T) on a cluster against r²SCAN+rVV10": {"on_each_member's_sign": {"agree": 4, "disagree": 0}, "on_each_pair's_order": {"agree": 4, "disagree": 0, "too_close_to_tell": 2}, "mean_difference": 0.0725, "mean_absolute_difference_as_percent_of_the_mean_size": 11.2, "mean_absolute_difference_in_changes_between_members_as_percent_of_their_mean_size": 61.5}, "RPBE against r²SCAN+rVV10": {"on_each_member's_sign": {"agree": 4, "disagree": 0}, "on_each_pair's_order": {"agree": 3, "disagree": 2, "too_close_to_tell": 1}, "mean_difference": 0.3, "mean_absolute_difference_as_percent_of_the_mean_size": 69.3, "mean_absolute_difference_in_changes_between_members_as_percent_of_their_mean_size": 408.9}}}, {"quantity": "the saddle's energy from the gas, in eV", "methods_and_checks": ["A model of a step in thermal atomic layer etching. Materials and reagents are varied systematically, so this pair needn't be a known or workable etch. A star marks what is bound to the surface. Each gas is the one written molecule, though some would condense or form dimers, as those of Al and Ga do strongly. Plane-wave PAW DFT on slabs in the DFT code, with no zero-point terms. A learned potential proposed the structures, r²SCAN+rVV10 converged them, and any other method is a single point on those. This sort missed our check against the temperatures at which chlorosilanes begin to exchange Cl for F on fluoride powders, which tests only an order. Over 14 cases, the path's highest point over the free reagent in r²SCAN+rVV10 put 16 of 22 like pairs (73%) in the measured order, where the mark was 75% and chance gives 50%. No other reagent or sort of surface was tested. Si(CH₃)₄, which doesn't react, lay above SiCl₄ on 5 of the 5 fluorides that have both values, where the mark was 5 of 6. No single step's measured barrier was found. RPBE has no dispersion term, so can put a state that dispersion binds, as it does a large adsorbed molecule, far too high. The methods' agreement is therefore also counted without it. A value “on a cluster” is a hybrid's on the slab, corrected to the named method on a cluster that is cut from it, and so isn't independent of that hybrid's. A search with twice the effort and another seed led DFT to a highest saddle or a product over 0.1 eV lower in 8 of 28 repeated cases (by up to 1.19 eV), and to another sort of outcome in 3. On bare oxides alone, it found a lower one in 4 of 7. "], "members": [{"member": "Al(CH₃)₂(OCH₃)", "note": "F* + Al(CH₃)₂(OCH₃) → OCH₃* + AlF(CH₃)₂. Al goes to a terminal F of the same Si atom. The path rises with no saddle."}, {"member": "B(OCH₃)₃", "note": "F* + B(OCH₃)₃ → OCH₃* + BF(OCH₃)₂. B goes to a terminal F of the same Si atom.", "r²SCAN+rVV10": 0.35, "CCSD(T) on a cluster": 0.44, "HSE06-D3(BJ)": 0.47, "rev-vdW-DF2": 0.52, "RPBE": 1.63, "ωB97M-V": 0.33}, {"member": "CH₃OH", "note": "F* + CH₃OH → OCH₃* + HF. H goes to a terminal F of the same Si atom.", "r²SCAN+rVV10": 0.73, "CCSD(T) on a cluster": 0.92, "HSE06-D3(BJ)": 0.85, "rev-vdW-DF2": 0.77, "RPBE": 1.44, "ωB97M-V": 0.81}, {"member": "Si(CH₃)₃(OCH₃)", "note": "F* + Si(CH₃)₃(OCH₃) → OCH₃* + SiF(CH₃)₃. Si goes to a terminal F of the same Si atom. No path was converged up to one of its minima, so a higher saddle may lie there. Its own record lists a doubt.", "r²SCAN+rVV10": 0.67, "CCSD(T) on a cluster": 0.76, "HSE06-D3(BJ)": 0.74, "rev-vdW-DF2": 0.77, "RPBE": 1.98, "ωB97M-V": 0.62}], "agreement": {"margin": 0.03, "all methods but CCSD(T) on a cluster and RPBE": {"on_each_member's_sign": {"agree": 3, "disagree": 0}, "on_each_pair's_order": {"agree": 2, "disagree": 0, "too_close_to_tell": 1}}, "all methods": {"on_each_member's_sign": {"agree": 3, "disagree": 0}, "on_each_pair's_order": {"agree": 1, "disagree": 2}}, "HSE06-D3(BJ) against r²SCAN+rVV10": {"on_each_member's_sign": {"agree": 3, "disagree": 0}, "on_each_pair's_order": {"agree": 3, "disagree": 0}, "mean_difference": 0.103, "mean_absolute_difference_as_percent_of_the_mean_size": 17.7, "mean_absolute_difference_in_changes_between_members_as_percent_of_their_mean_size": 13.2}, "rev-vdW-DF2 against r²SCAN+rVV10": {"on_each_member's_sign": {"agree": 3, "disagree": 0}, "on_each_pair's_order": {"agree": 2, "disagree": 0, "too_close_to_tell": 1}, "mean_difference": 0.103, "mean_absolute_difference_as_percent_of_the_mean_size": 17.7, "mean_absolute_difference_in_changes_between_members_as_percent_of_their_mean_size": 34.2}, "ωB97M-V against r²SCAN+rVV10": {"on_each_member's_sign": {"agree": 3, "disagree": 0}, "on_each_pair's_order": {"agree": 3, "disagree": 0}, "mean_difference": 0.00333, "mean_absolute_difference_as_percent_of_the_mean_size": 8.6, "mean_absolute_difference_in_changes_between_members_as_percent_of_their_mean_size": 34.2}, "CCSD(T) on a cluster against r²SCAN+rVV10": {"on_each_member's_sign": {"agree": 3, "disagree": 0}, "on_each_pair's_order": {"agree": 3, "disagree": 0}, "mean_difference": 0.123, "mean_absolute_difference_as_percent_of_the_mean_size": 21.1, "mean_absolute_difference_in_changes_between_members_as_percent_of_their_mean_size": 26.3}, "RPBE against r²SCAN+rVV10": {"on_each_member's_sign": {"agree": 3, "disagree": 0}, "on_each_pair's_order": {"agree": 1, "disagree": 2}, "mean_difference": 1.1, "mean_absolute_difference_as_percent_of_the_mean_size": 188.6, "mean_absolute_difference_in_changes_between_members_as_percent_of_their_mean_size": 157.9}}}, {"quantity": "the adsorption energy, in eV", "methods_and_checks": ["A model of a step in thermal atomic layer etching. Materials and reagents are varied systematically, so this pair needn't be a known or workable etch. A star marks what is bound to the surface. Each gas is the one written molecule, though some would condense or form dimers, as those of Al and Ga do strongly. Plane-wave PAW DFT on slabs in the DFT code, with no zero-point terms. A learned potential proposed the structures, r²SCAN+rVV10 converged them, and any other method is a single point on those. This sort missed our check against the temperatures at which chlorosilanes begin to exchange Cl for F on fluoride powders, which tests only an order. Over 14 cases, the path's highest point over the free reagent in r²SCAN+rVV10 put 16 of 22 like pairs (73%) in the measured order, where the mark was 75% and chance gives 50%. No other reagent or sort of surface was tested. Si(CH₃)₄, which doesn't react, lay above SiCl₄ on 5 of the 5 fluorides that have both values, where the mark was 5 of 6. No single step's measured barrier was found. RPBE has no dispersion term, so can put a state that dispersion binds, as it does a large adsorbed molecule, far too high. The methods' agreement is therefore also counted without it. A value “on a cluster” is a hybrid's on the slab, corrected to the named method on a cluster that is cut from it, and so isn't independent of that hybrid's. A search with twice the effort and another seed led DFT to a highest saddle or a product over 0.1 eV lower in 8 of 28 repeated cases (by up to 1.19 eV), and to another sort of outcome in 3. On bare oxides alone, it found a lower one in 4 of 7. "], "members": [{"member": "Al(CH₃)₂(OCH₃)", "note": "F* + Al(CH₃)₂(OCH₃) → OCH₃* + AlF(CH₃)₂. The gas is bound as an adduct, by its Al to the surface's O.", "r²SCAN+rVV10": -1.28, "CCSD(T) on a cluster": -1.22, "HSE06-D3(BJ)": -1.2, "rev-vdW-DF2": -1.02, "RPBE": 0.16, "ωB97M-V": -1.27}, {"member": "B(OCH₃)₃", "note": "F* + B(OCH₃)₃ → OCH₃* + BF(OCH₃)₂.", "r²SCAN+rVV10": -0.42, "CCSD(T) on a cluster": -0.41, "HSE06-D3(BJ)": -0.38, "rev-vdW-DF2": -0.32, "RPBE": 0.46, "ωB97M-V": -0.42}, {"member": "CH₃OH", "note": "F* + CH₃OH → OCH₃* + HF.", "r²SCAN+rVV10": -0.44, "CCSD(T) on a cluster": -0.43, "HSE06-D3(BJ)": -0.36, "rev-vdW-DF2": -0.34, "RPBE": 0.11, "ωB97M-V": -0.43}, {"member": "Si(CH₃)₃(OCH₃)", "note": "F* + Si(CH₃)₃(OCH₃) → OCH₃* + SiF(CH₃)₃. Its own record lists a doubt.", "r²SCAN+rVV10": -0.46, "CCSD(T) on a cluster": -0.47, "HSE06-D3(BJ)": -0.49, "rev-vdW-DF2": -0.38, "RPBE": 0.32, "ωB97M-V": -0.48}], "agreement": {"margin": 0.03, "all methods but CCSD(T) on a cluster and RPBE": {"on_each_member's_sign": {"agree": 4, "disagree": 0}, "on_each_pair's_order": {"agree": 4, "disagree": 0, "too_close_to_tell": 2}}, "all methods": {"on_each_member's_sign": {"agree": 0, "disagree": 4}, "on_each_pair's_order": {"agree": 3, "disagree": 2, "too_close_to_tell": 1}}, "HSE06-D3(BJ) against r²SCAN+rVV10": {"on_each_member's_sign": {"agree": 4, "disagree": 0}, "on_each_pair's_order": {"agree": 4, "disagree": 0, "too_close_to_tell": 2}, "mean_difference": 0.0425, "mean_absolute_difference_as_percent_of_the_mean_size": 8.8, "mean_absolute_difference_in_changes_between_members_as_percent_of_their_mean_size": 14.2}, "rev-vdW-DF2 against r²SCAN+rVV10": {"on_each_member's_sign": {"agree": 4, "disagree": 0}, "on_each_pair's_order": {"agree": 4, "disagree": 0, "too_close_to_tell": 2}, "mean_difference": 0.135, "mean_absolute_difference_as_percent_of_the_mean_size": 20.8, "mean_absolute_difference_in_changes_between_members_as_percent_of_their_mean_size": 20.8}, "ωB97M-V against r²SCAN+rVV10": {"on_each_member's_sign": {"agree": 4, "disagree": 0}, "on_each_pair's_order": {"agree": 4, "disagree": 0, "too_close_to_tell": 2}, "mean_difference": 0.0, "mean_absolute_difference_as_percent_of_the_mean_size": 1.5, "mean_absolute_difference_in_changes_between_members_as_percent_of_their_mean_size": 3.8}, "CCSD(T) on a cluster against r²SCAN+rVV10": {"on_each_member's_sign": {"agree": 4, "disagree": 0}, "on_each_pair's_order": {"agree": 4, "disagree": 0, "too_close_to_tell": 2}, "mean_difference": 0.0175, "mean_absolute_difference_as_percent_of_the_mean_size": 3.5, "mean_absolute_difference_in_changes_between_members_as_percent_of_their_mean_size": 8.1}, "RPBE against r²SCAN+rVV10": {"on_each_member's_sign": {"agree": 0, "disagree": 4}, "on_each_pair's_order": {"agree": 3, "disagree": 1, "too_close_to_tell": 2}, "mean_difference": 0.912, "mean_absolute_difference_as_percent_of_the_mean_size": 140.4, "mean_absolute_difference_in_changes_between_members_as_percent_of_their_mean_size": 106.5}}}, {"quantity": "the reaction energy, in eV", "methods_and_checks": ["A model of a step in thermal atomic layer etching. Materials and reagents are varied systematically, so this pair needn't be a known or workable etch. A star marks what is bound to the surface. Each gas is the one written molecule, though some would condense or form dimers, as those of Al and Ga do strongly. Plane-wave PAW DFT on slabs in the DFT code, with no zero-point terms. A learned potential proposed the structures, r²SCAN+rVV10 converged them, and any other method is a single point on those. This sort missed our check against the temperatures at which chlorosilanes begin to exchange Cl for F on fluoride powders, which tests only an order. Over 14 cases, the path's highest point over the free reagent in r²SCAN+rVV10 put 16 of 22 like pairs (73%) in the measured order, where the mark was 75% and chance gives 50%. No other reagent or sort of surface was tested. Si(CH₃)₄, which doesn't react, lay above SiCl₄ on 5 of the 5 fluorides that have both values, where the mark was 5 of 6. No single step's measured barrier was found. RPBE has no dispersion term, so can put a state that dispersion binds, as it does a large adsorbed molecule, far too high. The methods' agreement is therefore also counted without it. A value “on a cluster” is a hybrid's on the slab, corrected to the named method on a cluster that is cut from it, and so isn't independent of that hybrid's. A search with twice the effort and another seed led DFT to a highest saddle or a product over 0.1 eV lower in 8 of 28 repeated cases (by up to 1.19 eV), and to another sort of outcome in 3. On bare oxides alone, it found a lower one in 4 of 7. "], "members": [{"member": "Al(CH₃)₂(OCH₃)", "note": "F* + Al(CH₃)₂(OCH₃) → OCH₃* + AlF(CH₃)₂.", "r²SCAN+rVV10": -0.32, "CCSD(T) on a cluster": -0.35, "HSE06-D3(BJ)": -0.36, "rev-vdW-DF2": -0.35, "RPBE": -0.26, "ωB97M-V": -0.36}, {"member": "B(OCH₃)₃", "note": "F* + B(OCH₃)₃ → OCH₃* + BF(OCH₃)₂.", "r²SCAN+rVV10": 0.11, "CCSD(T) on a cluster": 0.11, "HSE06-D3(BJ)": 0.06, "rev-vdW-DF2": 0.1, "RPBE": 0.19, "ωB97M-V": 0.08}, {"member": "CH₃OH", "note": "F* + CH₃OH → OCH₃* + HF.", "r²SCAN+rVV10": 0.28, "CCSD(T) on a cluster": 0.23, "HSE06-D3(BJ)": 0.22, "rev-vdW-DF2": 0.23, "RPBE": 0.43, "ωB97M-V": 0.22}, {"member": "Si(CH₃)₃(OCH₃)", "note": "F* + Si(CH₃)₃(OCH₃) → OCH₃* + SiF(CH₃)₃. Its own record lists a doubt.", "r²SCAN+rVV10": -0.27, "CCSD(T) on a cluster": -0.26, "HSE06-D3(BJ)": -0.29, "rev-vdW-DF2": -0.27, "RPBE": -0.19, "ωB97M-V": -0.29}], "agreement": {"margin": 0.03, "all methods but CCSD(T) on a cluster and RPBE": {"on_each_member's_sign": {"agree": 4, "disagree": 0}, "on_each_pair's_order": {"agree": 6, "disagree": 0}}, "all methods": {"on_each_member's_sign": {"agree": 4, "disagree": 0}, "on_each_pair's_order": {"agree": 6, "disagree": 0}}, "HSE06-D3(BJ) against r²SCAN+rVV10": {"on_each_member's_sign": {"agree": 4, "disagree": 0}, "on_each_pair's_order": {"agree": 6, "disagree": 0}, "mean_difference": -0.0425, "mean_absolute_difference_as_percent_of_the_mean_size": 17.3, "mean_absolute_difference_in_changes_between_members_as_percent_of_their_mean_size": 6.0}, "rev-vdW-DF2 against r²SCAN+rVV10": {"on_each_member's_sign": {"agree": 4, "disagree": 0}, "on_each_pair's_order": {"agree": 6, "disagree": 0}, "mean_difference": -0.0225, "mean_absolute_difference_as_percent_of_the_mean_size": 9.2, "mean_absolute_difference_in_changes_between_members_as_percent_of_their_mean_size": 7.8}, "ωB97M-V against r²SCAN+rVV10": {"on_each_member's_sign": {"agree": 4, "disagree": 0}, "on_each_pair's_order": {"agree": 6, "disagree": 0}, "mean_difference": -0.0375, "mean_absolute_difference_as_percent_of_the_mean_size": 15.3, "mean_absolute_difference_in_changes_between_members_as_percent_of_their_mean_size": 6.0}, "CCSD(T) on a cluster against r²SCAN+rVV10": {"on_each_member's_sign": {"agree": 4, "disagree": 0}, "on_each_pair's_order": {"agree": 6, "disagree": 0}, "mean_difference": -0.0175, "mean_absolute_difference_as_percent_of_the_mean_size": 9.2, "mean_absolute_difference_in_changes_between_members_as_percent_of_their_mean_size": 9.6}, "RPBE against r²SCAN+rVV10": {"on_each_member's_sign": {"agree": 4, "disagree": 0}, "on_each_pair's_order": {"agree": 6, "disagree": 0}, "mean_difference": 0.0925, "mean_absolute_difference_as_percent_of_the_mean_size": 37.8, "mean_absolute_difference_in_changes_between_members_as_percent_of_their_mean_size": 12.4}}}]}